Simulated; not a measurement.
{"formula": "CaPtGa2Al", "space_group": "Imm2", "property": "optical response and colour of a metal", "method": {"name": "r²SCAN", "program": "dft", "known_error": "In our tests on 21 metals, its reflectance near 633 nm missed the measured one by 4 percentage points in the median, but by 19 to 28 in copper, TiN and AuAl₂, and in an earlier test by 38 in VN."}, "notes": ["The spectrum is that of independent particles, without local fields or spin–orbit coupling. The free electrons' damping isn't calculated, but taken as 0.1 eV. The transitions between bands are smeared by 0.1 eV, and their lifetimes, which would smooth peaks and dips, are left out.", "A reflectance is a flat surface's at normal incidence, and the colour is that of its mirror reflection in daylight. They and ε are means over polarisations. The film is free-standing and has that mean ε, and the sunlight is AM1.5G. The sphere is far smaller than the wavelength, and a value for a range is a mean over photon energy.", "The lowest plasmon is taken as the first energy at which ε₁ rises through zero with an ε₂ under 2, or under 5 if that zero is sharp. The strongest peak of energy loss can lie far higher. Over 8 eV ε₁ often grazes zero, so the plasmon can be many eV wide, and another zero could have counted. Its energy hasn't been tested against measurement."], "structure": {"cell": {"a": 4.147, "b": 4.226, "c": 10.945}, "sites": [["Ca", "2a", 0, 0, 0], ["Pt", "2a", 0, 0, 0.3769], ["Ga", "2a", 0, 0, 0.6037], ["Ga", "2b", 0, 0.5, 0.2503], ["Al", "2b", 0, 0.5, 0.7523]], "relaxed_in": "r²SCAN", "starting_structure": "a calculated one from the Alexandria database"}, "values": {"unscreened_plasma_energy_of_free_electrons_eV": 5.9, "least_unscreened_plasma_energy_over_polarisations_eV": 5.73, "polarisation_of_plasmon_and_onset": "none, as they are those of the mean ε", "lowest_plasmon_eV": 13.9, "interband_onset_eV": null, "reflectance_percent": {"450 nm": 50, "550 nm": 67, "633 nm": 68, "650 nm": 67}, "permittivity_at_633_nm": {"ε1": -12, "ε2": 22}, "interband_ε2": {"0.5 eV": 27, "0.75 eV": 28, "1 eV": 29, "1.25 eV": 27, "1.5 eV": 25, "2 eV": 20, "3 eV": 11, "5 eV": 6.5}, "plasmonic_quality_−ε1/ε2_at_633_nm": 0.55, "colour_CIELAB": {"L*": 85, "a*": -3, "b*": 13, "C*": 13}, "sunlight_absorbed_by_an_opaque_piece_percent": 34, "daylight_through_a_10_nm_film_percent": 26, "width_of_hyperbolic_range_eV": 0.0, "absorption_of_a_small_sphere_in_water_um2_per_um3": {"400 to 700 nm": 20, "700 to 1350 nm": 4.8}, "mean_interband_ε2_from_800_to_2500_nm": 28}, "ground_state": {"method": "r²SCAN", "program": "dft", "energy_above_hull_meV_per_atom": 58, "magnetic_order": "none"}, "notes_on_the_results": {"notes": ["The free electrons' plasma energy is 5.90 eV (5.9 along a, 5.7 along b and 6.1 along c). With the transitions between bands, the lowest plasmon lies at 13.90 eV, where the mean ε₁ rises through zero and ε₂, with the free electrons' part, is 0.69.", "The mean ε₂ of the transitions between bands is already over 1 at 0.3 eV, the lowest energy that is looked at, so no onset is given. A clear window, in which it stays under 1 just above the plasmon, is looked for only where the plasmon lies under 5 eV.", "At 633 nm, depending on the polarisation, it reflects 67% along a, 66% along b and 70% along c, a contrast of 4 points.", "The absorption of a small sphere of it in water has no strong, clear peak between 0.5 and 5 eV, but rises to 82 μm² per μm³ by 5 eV. The sphere's plasmon needs ε₁ near −3.5 and a small ε₂."]}, "run_times": {"this_property": ["r²SCAN single point with independent-particle optics (5 atoms, 768 k-points, 384-point k-mesh for the optics, 69 bands, k·p interpolation between the k-points): 65 s on 4 vCPUs (AMD EPYC)."]}}